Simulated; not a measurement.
{"formula": "Co3InN", "space_group": "Pm-3m", "property": "phonon spectrum", "method": {"name": "harmonic phonons by finite displacements in r²SCAN", "program": "13 for the dynamical matrices, with our own scripts for the force constants, their interpolation and the sums", "known_error": "In our tests on crystals that r²SCAN makes magnetic metals, the highest optical frequency at Γ, without any longitudinal shift, was typically 4% from the measured one and at worst 19% (12 crystals), but it gave a stable ferromagnet (hcp Co) a large imaginary mode in two programs. Those tests had phonopy's usual interpolation, and not this one, which hasn't been tested against measurement. It's least sure for the softest sound waves, which it can make too stiff or too soft, and so for the displacements, above all in layers, chains or molecules."}, "notes": ["The force constants are from frozen waves at 5 distinct wavevectors, on a superlattice that is at least 10 Å across.", "The electrons are smeared by 0.15 eV, which weakens any anomaly that comes from the Fermi surface.", "The sums over the modes are given whether or not the crystal survives to each temperature, and leave out anharmonicity, thermal expansion, the electrons' part and the spins' part.", "The k-points can move a metal's low modes far: in our tests a denser mesh raised one by half in one metal, and made a large imaginary one real in another.", "The spectrum is that of this magnetic state, and weak moments that the real metal lacks could hide an instability.", "An instability that the Fermi surface causes between the calculated wavevectors could be missed, as could a weak one to a uniform strain.", "The Debye temperature is that of a Debye spectrum with the same mean frequency, and can lie far from the usual one, which rests on the sound waves.", "The remaining notes are on the crystal's structure and ground state.", "r²SCAN can give a metal moments that are too large, or that the real one lacks, and can choose the wrong order.", "r²SCAN puts the magnetic metals Cr, Fe and Co too low in energy beside many of their compounds, so this crystal's energy above the hull may be too high."], "structure": {"cell": {"a": 3.821}, "sites": [["Co", "3c", 0, 0.5, 0.5], ["In", "1a", 0, 0, 0], ["N", "1b", 0.5, 0.5, 0.5]], "relaxed_in": "r²SCAN", "starting_structure": "a calculated one from the Materials Project"}, "values": {"has_imaginary_modes": false, "highest_frequency_cm-1": 628, "optical_frequencies_at_gamma_cm-1": [166, 166, 166, 172, 172, 172, 225, 225, 225, 550, 550, 550], "frequencies_at_zone_boundary_cm-1": {"M": [120, 120, 141, 149, 172, 189, 189, 208, 208, 231, 236, 305, 463, 602, 602], "R": [121, 121, 121, 149, 149, 149, 236, 236, 252, 252, 252, 341, 507, 507, 507], "X": [124, 124, 126, 126, 160, 187, 187, 188, 201, 213, 213, 266, 534, 534, 628]}, "dispersion_cm-1": {"(ζ, 0, 0)": {"ζ = 0": [0, 0, 0, 166, 166, 166, 172, 172, 172, 225, 225, 225, 550, 550, 550], "ζ = 1/8*": [38, 38, 66, 165, 165, 173, 173, 174, 176, 224, 224, 230, 550, 550, 563], "ζ = 1/4*": [72, 72, 117, 158, 158, 178, 178, 180, 192, 220, 220, 245, 546, 546, 592], "ζ = 3/8*": [101, 101, 145, 145, 149, 184, 184, 186, 200, 215, 215, 260, 539, 539, 618], "ζ = 1/2": [124, 124, 126, 126, 160, 187, 187, 188, 201, 213, 213, 266, 534, 534, 628]}, "(ζ, ζ, 0)": {"ζ = 0": [0, 0, 0, 166, 166, 166, 172, 172, 172, 225, 225, 225, 550, 550, 550], "ζ = 1/8*": [53, 53, 91, 166, 170, 171, 173, 176, 183, 223, 227, 232, 548, 560, 564], "ζ = 1/4*": [90, 100, 142, 166, 166, 169, 177, 193, 213, 214, 228, 257, 529, 580, 588], "ζ = 3/8*": [111, 130, 136, 152, 166, 185, 196, 201, 205, 229, 231, 291, 488, 596, 600], "ζ = 1/2": [120, 120, 141, 149, 172, 189, 189, 208, 208, 231, 236, 305, 463, 602, 602]}, "(ζ, ζ, ζ)": {"ζ = 0": [0, 0, 0, 166, 166, 166, 172, 172, 172, 225, 225, 225, 550, 550, 550], "ζ = 1/8*": [63, 63, 109, 169, 169, 169, 178, 182, 182, 226, 226, 233, 558, 558, 564], "ζ = 1/4": [105, 105, 152, 161, 161, 162, 204, 210, 210, 232, 232, 271, 559, 559, 573], "ζ = 3/8*": [121, 121, 134, 151, 151, 153, 229, 229, 239, 244, 244, 319, 531, 531, 539], "ζ = 1/2": [121, 121, 121, 149, 149, 149, 236, 236, 252, 252, 252, 341, 507, 507, 507]}}, "density_of_states": {"bin_width_cm-1": 40, "percent_of_modes": [0, 1, 8, 19, 21, 24, 5, 3, 0, 0, 0, 0, 3, 8, 7, 3]}, "mean_frequency_cm-1": 257, "mean_frequency_by_element_cm-1": {"Co": 203, "In": 146, "N": 534}, "debye_temperature_of_the_mean_frequency_K": 494, "widest_gap_cm-1": 122, "branch_groups": [{"branches": 12, "range_cm-1": [0, 341], "kinetic_energy_percent": {"Co": 73, "In": 25}}, {"branches": 3, "range_cm-1": [463, 628], "kinetic_energy_percent": {"N": 93}}], "zero_point_energy_meV_per_atom": 47.9, "vibrational_free_energy_meV_per_atom": {"50 K": 48, "100 K": 46, "200 K": 33, "298 K": 11, "600 K": -96, "1000 K": -295}, "vibrational_entropy_J_per_K_mol_atoms": {"50 K": 1.3, "100 K": 6.7, "200 K": 17.4, "298 K": 25.4, "600 K": 41.4, "1000 K": 53.8}, "isochoric_heat_capacity_J_per_K_mol_atoms": {"50 K": 3.9, "100 K": 11.8, "200 K": 18.7, "298 K": 21.5, "600 K": 23.9, "1000 K": 24.6}, "isochoric_specific_heat_at_298_K_J_per_g_K": 0.351, "mean_on_site_force_constant_N_per_m": {"Co": 160, "In": 156, "N": 244}, "rms_displacement_along_one_axis_at_298_K_Å": {"Co": 0.067, "In": 0.063, "N": 0.063}, "rms_displacement_along_one_axis_at_0_K_Å": {"Co": 0.04, "In": 0.033, "N": 0.05}}, "ground_state": {"method": "r²SCAN", "program": "dft", "energy_above_hull_meV_per_atom": 41, "magnetic_order": "ferromagnetic"}, "notes_on_the_results": {"notes": ["For the interpolation, each force constant is shared among its pair's periodic images, with weights that fall as the seventh power of their distance, and the shares are then adjusted to meet Born and Huang's conditions of rotational invariance and zero stress. That leaves the modes at the superlattice's own wavevectors as they were calculated.", "The structure was relaxed with older ones.", "The zone's boundary is listed only where a wave doubles the cell. The softest mode there has 69% of its kinetic energy on In and 31% on Co.", "The forces are those of its calculated ferromagnetic order at 0 K.", "The dispersion's lines are in the reciprocal axes of the conventional cell, and run from Γ up to the wave that doubles the primitive cell. A point with * is interpolated, which is least sure for the lowest branches, and can make a real mode imaginary, or an imaginary one real."]}, "run_times": {"this_property": ["r²SCAN single point, 10 runs (spin-polarised): from 10 s (5 atoms, 2,000 k-points) to 6.1 min (20 atoms, 500 k-points) on 16 vCPUs (Intel Xeon), summing to 27 min.", "r²SCAN single point, 2 runs (5 atoms, 2,000 k-points, spin-polarised): 2.2 to 2.3 min each on 8 vCPUs (Intel Xeon).", "phonopy, phonon spectrum and thermal properties from given force constants, 2 runs (5 atoms): 1 s each on 1 vCPU (Intel Xeon).", "phonopy, phonon density of states from given force constants (5 atoms): 1 s on 1 vCPU (Intel Xeon).", "phonopy, phonon dispersion from given force constants (5 atoms): 1 s on 1 vCPU (Intel Xeon).", "Together these used 7.7 vCPU-hours."]}}